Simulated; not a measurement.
{"formula": "Y3Pt2ZnIn3", "space_group": "P-62m", "property": "electric field gradients and quadrupole couplings", "method": {"name": "r²SCAN", "program": "dft", "known_error": "These runs use's own PAW data, which differ from the ground state's."}, "notes": ["The gradients are for atoms at rest. Vzz is the tensor's principal value of largest size. A coupling is the size of eQVzz/h, for the isotope's tabulated quadrupole moment Q (Stone, IAEA, INDC(NDS)-0833, 2021).", "Spin–orbit coupling is left out, which can move the gradients at and beside Pt and In. In our tests it moved some heavy elements' by next to nothing, and Bi's in Bi₂Se₃ by over half.", "We haven't compared a gradient at Pt with measurement, so the known error doesn't cover it."], "caution": "Some of these results are doubtful; see the notes after them.", "values": {"sites": {"Y": {"Vzz_1e21_V_per_m2": 5.86, "asymmetry": 0.17}, "Pt": {"Vzz_1e21_V_per_m2": 35.7, "asymmetry": 0.0, "Vzz_axis": "along c"}, "Zn": {"Vzz_1e21_V_per_m2": 3.08, "asymmetry": 0.0, "isotope": "67Zn", "quadrupole_coupling_size_MHz": 9.07, "highest_NQR_line_MHz": 2.72}, "In": {"Vzz_1e21_V_per_m2": -10.7, "asymmetry": 0.56, "isotope": "115In", "quadrupole_coupling_size_MHz": 200, "highest_NQR_line_MHz": 32.5}}}, "structure": {"cell": {"a": 7.713, "c": 3.79}, "sites": [["Y", "3f", 0.4086, 0, 0], ["Pt", "2d", "1/3", "2/3", 0.5], ["Zn", "1a", 0, 0, 0], ["In", "3g", 0.739, 0, 0.5]], "relaxed_in": "r²SCAN", "starting_structure": "a guess, made by putting other elements into another crystal's structure, and relaxing or resizing it with learned potentials"}, "ground_state": {"method": "r²SCAN", "program": "dft", "energy_above_hull_meV_per_atom": 1, "magnetic_order": "none"}, "notes_on_the_results": {"notes": ["By Löwdin's projections in the DFT code, Pt's d orbitals hold 9.04 electrons, and dxy + dx²−y² − (dxz + dyz)/2 − dz² is −0.02, with z along the axis of Vzz. These counts move charge from anions to cations, so they compare only between sites with like neighbours, and to about 0.03 electron. A positive imbalance makes Vzz more positive, but uneven p orbitals, which aren't counted, often outweigh it.", "The gradient at Pt is what is left of large parts that cancel.", "At Y, Zn and In, a coarser mesh of k-points may change the gradient by up to a quarter, or by 0.04 × 10²¹ V/m² where it is small."]}, "run_times": {"this_property": ["r²SCAN single point with electric field gradients (9 atoms, 2,662 k-points): 2.2 min on 4 vCPUs (Intel Xeon).", "r²SCAN single point with electric field gradients on a coarser k-mesh as a check (9 atoms, 1,377 k-points): 54 s on 4 vCPUs (Intel Xeon).", "r²SCAN single point (9 atoms, 637 k-points): 31 s on 4 vCPUs (AMD EPYC).", "Together these used 15 vCPU-minutes."]}}